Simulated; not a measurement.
{"formula": "Cu(NH3)Cl", "space_group": "I2_13", "property": "relaxed structure and formation energy", "method": {"name": "r²SCAN+rVV10", "program": "dft", "known_error": "On layered crystals in our tests, it missed measured formation enthalpies by 0.08 eV per atom and volumes by 1.9% on average. Its competing phases and elements may have used any of our builds. Put on one zero, their energies agreed within 0.13 meV per atom in nine of ten, but about one magnetic run in fifty ended in another state."}, "notes": ["The hull is built from a list of measured and predicted phases of these elements, in the same method. Most of those were relaxed by a learned potential and then loosely by DFT, which in a few left the potential's cell as it was.", "In our tests the cohesive energies of 22 transition metals missed by 0.4 eV per atom on average, and a compound carries its elements' errors in proportion.", "The formation energy leaves out zero-point energy, which matters with so much hydrogen, and in our tests those of compounds rich in N–H bonds lay 0.06 to 0.19 eV per atom below their measured enthalpies.", "The formation energy is relative to fcc Cu, N₂ molecules, H₂ molecules and Cl₂ molecules.", "Our list of phases has no other structure of this formula, so none was compared.", "r²SCAN binds monovalent Cu in halides too weakly against divalent Cu and the metal, by 0.3 to 0.5 eV for each Cu atom in our tests against measurement. So it makes the real CuCl, CuBr and CuI unstable, and halides with less Cu too stable.", "r²SCAN+rVV10 puts Cu's and Ag's filled d levels too high, so such a compound's gap is typically 0.6 to 1.1 eV too narrow, and can close."], "caution": "Some of these results are doubtful; see the notes after them.", "structure": {"cell": {"a": 8.26}, "sites": [["Cu", "8a", 0.3718, 0.3718, 0.3718], ["N", "8a", 0.2404, 0.2404, 0.2404], ["H", "24c", 0.1609, 0.3075, 0.1732], ["Cl", "8a", 0.0183, 0.0183, 0.0183]], "relaxed_in": "r²SCAN+rVV10", "before_relaxation": {"source": "a measured one from the Crystallography Open Database", "space_group": "I2_13", "cell": {"a": 8.414}, "sites": [["Cu", "8a", 0.3682, 0.3682, 0.3682], ["N", "8a", 0.2382, 0.2382, 0.2382], ["H", "24c", 0.168, 0.285, 0.175], ["Cl", "8a", 0.0126, 0.0126, 0.0126]]}}, "values": {"formation_energy_eV_per_atom": -0.535, "energy_above_hull_meV_per_atom": 50, "cohesive_energy_eV_per_atom": 3.41, "band_gap_eV": 2.46, "gap_is_direct": false, "least_direct_gap_eV": 3.17, "density_g_per_cm3": 2.73, "volume_Å3_per_atom": 11.74, "magnetic_order": "none", "dimensions_of_bonding": 3, "is_polar": false, "nearest_neighbours_Å": {"N–H": 1.02, "Cu–N": 1.88, "Cu–Cl": 2.1}, "neighbours": {"Cu": "1 N at 1.88 Å, 1 Cl at 2.10 Å (N–Cu–Cl 180°) and 3 Cu at 2.92 Å", "N": "3 H at 1.02 Å and 1 Cu at 1.88 Å", "H": "1 N at 1.02 Å, facing 1 Cl at 2.43 Å (N–H···Cl 176°)", "Cl": "1 Cu at 2.10 Å"}, "lowest_mixture_of_other_formulas": [{"formula": "NH4Cl", "space_group": "P-43m", "share_of_atoms": 0.75, "formation_energy_eV_per_atom": -0.706, "structure_is_from": "the Materials Project"}, {"formula": "Cu", "share_of_atoms": 0.135}, {"formula": "Cu3Cl4", "space_group": "I-42m", "share_of_atoms": 0.073, "formation_energy_eV_per_atom": -0.725, "structure_is_from": "OQMD"}, {"formula": "N2", "space_group": "P4_2/mnm", "share_of_atoms": 0.042, "formation_energy_eV_per_atom": -0.047, "structure_is_from": "the Materials Project"}], "energy_above_that_mixture_meV_per_atom": 50}, "measured": ["Measured at 146 K: a = 8.414 Å (Margraf et al., Chemical Communications, 2003; COD 7104067). The relaxed volume is 5.4% smaller. In the measured cell, the relaxed fractional coordinates put every atom but H within 0.09 Å of its measured place, and every H within 0.20 Å. A measured place of H is often rough, above all where it was found with X-rays, which hardly see H and put it too near the atom that it is bonded to.", "Measured: volume 12.41 Å³/atom (146 K, diffraction)."], "notes_on_the_results": {"notes": ["DFT reaches this structure both by itself and after a learned potential has taken the relaxation's first steps. No distortion of lower symmetry was looked for, except any that an order of spins or orbitals brings, so the crystal may be unstable against one.", "Its volume ends 5% smaller than in the measured structure from which it began, which is beyond the usual error.", "The relaxed crystal is itself among the listed phases, one from the Materials Project, and the Materials Project or the COD lists a sample in its space group.", "No moments survive from a start with parallel spins.", "The band gap is indirect, from H to Γ. The least direct gap lies at a point near k = (0.11, 0, 0). Here k is in the reciprocal axes of the conventional cell."]}, "run_times": {"relaxation_and_ground_state": ["r²SCAN+rVV10 single point, 2 runs (24 atoms, 32 k-points, spin-polarised): 13 to 17 s each on 4 vCPUs (AMD EPYC).", "r²SCAN+rVV10 single point (24 atoms, 6×6×6 k-mesh): 9 s on 16 vCPUs (AMD EPYC).", "r²SCAN+rVV10 relaxation (24 atoms, 32 k-points, 7 steps): 13 s on 16 vCPUs (AMD EPYC).", "r²SCAN+rVV10 relaxation (24 atoms, 3×3×3 k-mesh, 8 steps): 27 s on 4 vCPUs (AMD EPYC).", "r²SCAN+rVV10 single point with band energies, 2 runs (24 atoms, 32 k-points): 6 s (bands at 19 k-points) and 8 s (bands at 21 k-points) on 16 vCPUs (AMD EPYC).", "r²SCAN+rVV10 single point with band energies (24 atoms, 32 k-points, bands at 4 k-points): 11 s on 4 vCPUs (AMD EPYC).", "Together these used 14 vCPU-minutes."]}}